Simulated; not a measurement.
{"formula": "Nb2MoSe4S2", "space_group": "R3m", "property": "Bader charges", "method": {"name": "r²SCAN+rVV10, with Bader's analysis of the density", "program": "our DFT code", "known_error": "In our tests on over 100 crystals, our DFT code's and VASP's mean charges of an element differed by 0.01 e in the median, and by about 0.3 e at most, in perchlorates, where our DFT code's match a calculation with all the electrons."}, "notes": ["A Bader charge is not an oxidation state: in a salt it's usually smaller, and in an alloy it also counts how the atoms share the space.", "Our own script averages the atoms' charges, and gives any maximum of the density on a bond between two like atoms of a non-metal or metalloid to those atoms.", "Electrons between the atoms, as in an electride, count as an atom's unless the density has a maximum there."], "caution": "The crystal's structure or ground state is in some doubt; see the notes after the results.", "values": {"mean_charges_e": {"Nb": 1.49, "Mo": 1.37, "Se": -0.74, "S": -0.69}, "mean_basin_volumes_Å3": {"Nb": 13.4, "Mo": 13.5, "Se": 25.5, "S": 22.6}}, "structure": {"cell": {"a": 3.364, "c": 57.467}, "sites": [["Nb", "3a", 0, 0, 0], ["Nb", "3a", 0, 0, 0.2187], ["Mo", "3a", 0, 0, 0.4433], ["Se", "3a", 0, 0, 0.3037], ["Se", "3a", 0, 0, 0.363], ["Se", "3a", 0, 0, 0.8557], ["Se", "3a", 0, 0, 0.915], ["S", "3a", 0, 0, 0.0839], ["S", "3a", 0, 0, 0.1361]], "relaxed_in": "r²SCAN+rVV10", "starting_structure": "a calculated one from the Alexandria database"}, "ground_state": {"method": "r²SCAN+rVV10", "program": "our DFT code", "energy_above_hull_meV_per_atom": 53, "magnetic_order": "antiferromagnetic"}, "notes_on_the_results": {"notes": ["The remaining notes are on the crystal's structure and ground state.", "The crystal's relaxation began in space group P3m1 with 9 atoms in the primitive cell, and didn't keep that symmetry.", "DFT often gives a metal weak moments that the real one lacks, so this one's may not be real.", "The ground state's bands, in r²SCAN+rVV10, touch or overlap only slightly, and that functional can close a real gap."]}, "run_times": {"this_property": ["Our DFT code, r²SCAN+rVV10 single point with Bader charges (36 atoms, 160 k-points, spin-polarised): 5.5 min on 16 vCPUs (AMD EPYC)."]}}